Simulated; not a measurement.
{"formula": "Gd3ReO8", "space_group": "P2_1/c", "property": "electric field gradients and quadrupole couplings", "method": {"name": "r²SCAN", "program": "dft", "known_error": "In our tests on 74 crystals, none a known magnet or with a U, 83 quadrupole couplings lay typically 10% from the measured ones, but small ones can be far off, and in four salts with nearly degenerate d orbitals Fe's Mössbauer splittings were mostly 1.6 to 3 times too large."}, "notes": ["The gradients are for atoms at rest. Vzz is the tensor's principal value of largest size. A coupling is the size of eQVzz/h, for the isotope's tabulated quadrupole moment Q (Stone, IAEA, INDC(NDS)-0833, 2021). A site's number counts its element's sites in the structure's order. The gradients are calculated with harder PAW data than usual, which can change the gradients at elements other than Re by about a tenth.", "Spin–orbit coupling is left out, which can move the gradients at and beside Gd and Re. In our tests it moved some heavy elements' by next to nothing, and Bi's in Bi₂Se₃ by over half.", "The gradient at Gd1, Gd2 and Gd3 is less sure than the known error says: in our tests on three metals, Gd's was 0.4 to 1.6 times the measured one.", "The gradients are those of the magnetic state, whose order, uneven filling of the orbitals or slight distortion can give a site a gradient or an asymmetry that the structure's symmetry forbids. Where it makes a site's atoms differ, the largest is given. An NQR line leaves out the hyperfine field of that order, which would split it.", "The remaining notes are on the crystal's structure and ground state.", "The gap in r²SCAN is typically 20 to 30% too narrow, by our tests.", "r²SCAN can choose the wrong magnetic order, or give one to a crystal that really has none."], "caution": "Some of these results are doubtful; see the notes after them.", "values": {"sites": {"Gd1": {"Vzz_1e21_V_per_m2": 12.3, "asymmetry": 0.35, "isotope": "155Gd", "quadrupole_coupling_size_MHz": 379, "highest_NQR_line_MHz": 193}, "Gd2": {"Vzz_1e21_V_per_m2": -20.1, "asymmetry": 0.25, "isotope": "155Gd", "quadrupole_coupling_size_MHz": 616, "highest_NQR_line_MHz": 311}, "Gd3": {"Vzz_1e21_V_per_m2": -22.9, "asymmetry": 0.51, "isotope": "155Gd", "quadrupole_coupling_size_MHz": 703, "highest_NQR_line_MHz": 366}, "Re": {"Vzz_1e21_V_per_m2": 11.3, "asymmetry": 0.75, "Vzz_axis": "at 75° to its shortest bond (to O)", "isotope": "187Re", "quadrupole_coupling_size_MHz": 532, "highest_NQR_line_MHz": 147}, "O1": {"Vzz_1e21_V_per_m2": 2.69, "asymmetry": 0.3, "isotope": "17O", "quadrupole_coupling_size_MHz": 1.66, "highest_NQR_line_MHz": 0.491}, "O2": {"Vzz_1e21_V_per_m2": 1.48, "asymmetry": 0.64, "isotope": "17O", "quadrupole_coupling_size_MHz": 0.913, "highest_NQR_line_MHz": 0.256}, "O3": {"Vzz_1e21_V_per_m2": -2.35, "asymmetry": 0.94, "isotope": "17O", "quadrupole_coupling_size_MHz": 1.46, "highest_NQR_line_MHz": 0.389}, "O4": {"Vzz_1e21_V_per_m2": -1.09, "asymmetry": 0.92, "isotope": "17O", "quadrupole_coupling_size_MHz": 0.677, "highest_NQR_line_MHz": 0.181}, "O5": {"Vzz_1e21_V_per_m2": -1.29, "asymmetry": 0.64, "isotope": "17O", "quadrupole_coupling_size_MHz": 0.8, "highest_NQR_line_MHz": 0.225}, "O6": {"Vzz_1e21_V_per_m2": -3.67, "asymmetry": 0.01, "isotope": "17O", "quadrupole_coupling_size_MHz": 2.27, "highest_NQR_line_MHz": 0.682}, "O7": {"Vzz_1e21_V_per_m2": 2.72, "asymmetry": 0.86, "isotope": "17O", "quadrupole_coupling_size_MHz": 1.68, "highest_NQR_line_MHz": 0.456}, "O8": {"Vzz_1e21_V_per_m2": -1.72, "asymmetry": 0.98, "isotope": "17O", "quadrupole_coupling_size_MHz": 1.06, "highest_NQR_line_MHz": 0.282}}}, "structure": {"cell": {"a": 7.292, "b": 6.059, "c": 14.582, "beta": 111.15}, "sites": [["Gd", "4e", 0.0962, 0.2412, 0.2012], ["Gd", "4e", 0.1611, 0.2016, 0.4455], ["Gd", "4e", 0.3939, 0.6892, 0.3334], ["Re", "4e", 0.3211, 0.7452, 0.0903], ["O", "4e", 0.0892, 0.6966, 0.9815], ["O", "4e", 0.1468, 0.0279, 0.8413], ["O", "4e", 0.1688, 0.6505, 0.1693], ["O", "4e", 0.1867, 0.528, 0.827], ["O", "4e", 0.2497, 0.0417, 0.0957], ["O", "4e", 0.3771, 0.051, 0.5895], ["O", "4e", 0.4699, 0.2047, 0.7885], ["O", "4e", 0.4748, 0.699, 0.5205]], "relaxed_in": "r²SCAN", "starting_structure": "a measured one from the Crystallography Open Database"}, "ground_state": {"method": "r²SCAN", "program": "dft", "energy_above_hull_meV_per_atom": 0, "magnetic_order": "antiferromagnetic", "kind_of_order_is_decided_in_this_method": false}, "notes_on_the_results": {"notes": ["By Löwdin's projections, Re's d orbitals hold 4.49 electrons, and dxy + dx²−y² − (dxz + dyz)/2 − dz² is +0.03, with z along the axis of Vzz. These counts move charge from anions to cations, so they compare only between sites with like neighbours, and to about 0.03 electron. A positive imbalance makes Vzz more positive, but uneven p orbitals, which aren't counted, often outweigh it.", "Where the asymmetry is near 1, Vzz's sign and axis say little.", "The remaining notes are on the crystal's structure and ground state.", "Learned potentials relaxed some other structures of this formula and put them higher, and DFT didn't calculate them, so one may still be lower.", "The magnetic order is undecided, since the lowest states are too close to rank with confidence."]}, "run_times": {"this_property": ["r²SCAN single point with electric field gradients (48 atoms, 60 k-points, spin-polarised, 800 eV cutoff): 13 min on 16 vCPUs (AMD EPYC).", "r²SCAN single point (48 atoms, 60 k-points, spin-polarised): 5.0 min on 16 vCPUs (AMD EPYC).", "Together these used 4.7 vCPU-hours."]}}